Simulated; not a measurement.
{"formula": "ScCo2NiC", "space_group": "P4/mmm", "property": "relaxed structure and formation energy", "method": {"name": "r²SCAN", "program": "dft", "known_error": "On magnetic metals in our tests, it missed measured formation enthalpies by 0.08 eV per atom and volumes by 2% on average. Its competing phases and elements may have used any of our builds. Put on one zero, their energies agreed within 0.13 meV per atom in nine of ten, but about one magnetic run in fifty ended in another state."}, "notes": ["A learned potential took the relaxation's first steps, and DFT finished it. No distortion of lower symmetry was looked for, except any that an order of spins or orbitals brings, so the crystal may be unstable against one.", "The hull is built from a list of measured and predicted phases of these elements, in the same method. Most of those were relaxed by a learned potential and then loosely by DFT, which in a few left the potential's cell as it was.", "In our tests the cohesive energies of 22 transition metals missed by 0.4 eV per atom on average, and a compound carries its elements' errors in proportion.", "The states at the Fermi level are averaged over about 0.1 eV.", "Our list of phases has no other structure of this formula, so none was compared.", "r²SCAN puts the magnetic metals Cr, Fe and Co too low in energy beside many of their compounds, so one that has been made can seem unstable, most of all where that element is among its competing phases. In our tests, the formation energies of CoSb, Co₂P, Zr₂Co, HfCo₂, FeGe, FeSi and Cr₃Si lay about 0.1 to 0.2 eV per atom above measured ones, but those of Pt's alloys with Cr or Fe (CrPt₃, FePt, FePt₃ and Fe₃Pt) lay about as far below.", "r²SCAN can give a metal moments that are too large, or that the real one lacks, and can choose the wrong order."], "values": {"formation_energy_eV_per_atom": -0.199, "energy_above_hull_meV_per_atom": 103, "cohesive_energy_eV_per_atom": 5.35, "band_gap_eV": 0.0, "states_at_fermi_level_per_eV_per_atom": 0.33, "unenhanced_sommerfeld_coefficient_mJ_per_K2_per_mol_of_atoms": 0.79, "density_g_per_cm3": 6.79, "volume_Å3_per_atom": 11.42, "magnetic_order": "ferromagnetic", "kind_of_order_is_decided_in_this_method": true, "net_moment_μB_per_formula_unit": 3.12, "dimensions_of_bonding": 3, "is_polar": false, "nearest_neighbours_Å": {"Ni–C": 1.91, "Co–C": 1.93, "Sc–Co": 2.72}, "neighbours": {"Sc": "8 Co at 2.72 Å and 4 Ni at 2.74 Å [cuboctahedron]", "Co": "2 C at 1.93 Å (180° apart), 4 Sc at 2.72 Å, 4 Ni at 2.72 Å and 4 Co at 2.74 Å", "Ni": "2 C at 1.91 Å (180° apart), 8 Co at 2.72 Å and 4 Sc at 2.74 Å", "C": "2 Ni at 1.91 Å and 4 Co at 1.93 Å [CNi₂Co₄ octahedron]"}, "shortest_distances_of_other_pairs_Å": {"Sc–Sc": 3.82, "Ni–Ni": 3.82}, "lowest_mixture_of_other_formulas": [{"formula": "Sc4Ni2C5", "space_group": "Pmm2", "share_of_atoms": 0.44, "formation_energy_eV_per_atom": -0.539, "structure_is_by_analogy": true}, {"formula": "Co", "share_of_atoms": 0.4}, {"formula": "ScNi3", "space_group": "R-3m", "share_of_atoms": 0.16, "formation_energy_eV_per_atom": -0.401, "structure_is_by_analogy": true}], "energy_above_that_mixture_meV_per_atom": 103}, "structure": {"cell": {"a": 3.868, "c": 3.817}, "sites": [["Sc", "1a", 0, 0, 0], ["Co", "2e", 0, 0.5, 0.5], ["Ni", "1c", 0.5, 0.5, 0], ["C", "1d", 0.5, 0.5, 0.5]], "relaxed_in": "r²SCAN", "before_relaxation": {"source": "a calculated one from the Alexandria database", "space_group": "P4/mmm", "cell": {"a": 3.8, "c": 3.897}, "sites": [["Sc", "1a", 0, 0, 0], ["Co", "2e", 0, 0.5, 0.5], ["Ni", "1c", 0.5, 0.5, 0], ["C", "1d", 0.5, 0.5, 0.5]]}}, "notes_on_the_results": {"notes": ["The formation energy is relative to hcp Sc (ferromagnetic in r²SCAN, unlike the real metal; the moments lower that metal by about 40 meV per Sc atom), ferromagnetic fcc Co (lower in r²SCAN than its usual form), ferromagnetic fcc Ni and graphite."]}, "run_times": {"relaxation_and_ground_state": ["The learned potential PET-OMat, first guess at the structure, which DFT may not use (5 atoms): 8 s on 4 vCPUs (AMD EPYC).", "r²SCAN single point, 15 runs: from 6 s (5 atoms, 150 k-points, spin-polarised) to 31 s (5 atoms, 2,000 k-points, spin-polarised) on 4 vCPUs (AMD EPYC), summing to 3.8 min.", "r²SCAN single point, 4 runs (20 atoms, spin-polarised): from 12 s (192 k-points, light settings) to 27 s (500 k-points) on 16 vCPUs (AMD EPYC), summing to 70 s.", "r²SCAN relaxation (5 atoms, 686 k-points, spin-polarised, 6 steps): 23 s on 4 vCPUs (AMD EPYC).", "r²SCAN relaxation, 4 runs (spin-polarised): from 12 s (5 atoms, 640 k-points, 5 steps) to 34 s (20 atoms, 192 k-points, 6 steps) on 16 vCPUs (AMD EPYC), summing to 83 s.", "r²SCAN single point with band energies (5 atoms, 2,000 k-points, bands at 333 k-points, spin-polarised): 16 s on 16 vCPUs (AMD EPYC).", "Together these used 62 vCPU-minutes."]}}